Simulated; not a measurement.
{"property": "XPS core-level shifts at a defect", "host": "wurtzite ZnO", "formula": "ZnO", "space_group": "P6_3mc", "defect": "Li on a site of Zn next to a vacancy of O", "symbol": "Li_Zn–v_O(+1)", "charge": 1, "series": ["Core-level shifts of Li in wurtzite ZnO", "Core-level shifts of the host's atoms around a guest on a site of Zn next to a vacancy of O in wurtzite ZnO"], "method": "Every value is calculated by DFT, and not measured, in the plane-wave PAW program VASP 6.6.1. The cell has 140 sites, on a lattice from r²SCAN in our DFT code, with one mean-value k-point, a cutoff of 410 eV, a finer grid for the density than usual and the PAW files Li_GW, O and Zn. The start is the lowest state of this charge in an earlier search of many sites, shapes and spins, in r²SCAN and HSE06. Its relaxation is in the meta-GGA r²SCAN, as a closed shell. That state's bonds, charges and core levels are used to choose at most three atoms, within 5.5 Å of the defect. On that structure, r²SCAN, the screened hybrid HSE06 and the GGA PBEsol give each one's binding energy as the difference of two total energies (ΔSCF), without and with a whole core hole. Its electron leaves the cell, the valence electrons relax, and the atoms and the other core electrons are held. The hole has no spin, and there is no spin–orbit coupling. Such an energy holds a constant of the PAW file, so only its shift is given, from a reference in the same supercell. Our own code aligns each cell with the perfect one by its far atoms' core levels, and takes out the potential of a charged defect's images, as Kumagai and Oba's point charges (Phys. Rev. B 89, 195205) in the crystal's calculated static permittivity. Bader charges are from critic2, with the smooth valence density summed in the whole density's basins, so they can differ from all-electron ones. The warm-ups start from neutral atoms' density, which in a charged cell draws a harmless warning from VASP's mixer (BRMIX).", "definitions": "A positive shift is to a higher binding energy. It's that between two peaks of one sample, with one Fermi level, in the limit of few defects. A defect that moves the Fermi level also moves all the peaks together, which isn't counted. A charged defect's own potential is counted, with no screening by free carriers or by a nearby defect of the other sign. The initial-state part is from the Kohn–Sham core level in the ground state, and the screening part is the rest, which is negative where the electrons screen the hole better than at the reference. The final state is the one that an SCF with a closed shell reached, and there are no satellites, widths or intensities. Few atoms lie beside a dilute defect, so a shift doesn't show that its peak could be seen. A small v is a vacancy.", "lab_check": "This method missed its lab check, whose mark was a mean miss of 25%. On 36 shifts of a host's atom with one or two known bonds changed, r²SCAN's mean miss was 0.63 eV, or 56% of the measured shifts' mean size (59% in HSE06 and 52% in PBEsol). Of the 34 that were measured at 0.3 eV or more, it gave 33 the right sign and 1 almost no shift, but it gave the smaller shift of Si–H in silicon the wrong sign. All are lines of O, C, Si, Ge or As, so no metal's line was checked, and none was measured at a lone defect in a bulk crystal. They are of the same bond at a surface, at an interface or in a film, where its strain, screening and charge differ. Our shift was too large in 13 of the 14 where our defect was charged (mostly O–H), and too small in 15 of the 22 where it was neutral. On 6 shifts between two forms of a guest, mostly in heavily doped or implanted samples, r²SCAN's mean miss was 2.55 eV (89%), with every sign right. Most of that miss is from two shifts in SiO₂ between forms of opposite charge, which it made about 2.5 times too large.", "known_error": "In our tests in r²SCAN, a cell about twice as large moved 35 shifts at 16 charged defects by a mean 0.02 eV (1.5% of their mean size) and at most 0.08, and 12 shifts at 6 neutral ones by a mean 0.04 eV (6%) and at most 0.15, at a deep defect in silicon. A cutoff of 600 eV with harder PAW files for the light elements moved 20 shifts by a mean 0.01 eV (0.7%). Like atoms' core levels in the perfect cells differ by up to 0.04 eV, and mostly by under 0.01, so a shift of under 0.1 eV means little. Searching 61 defects again, with three times the random moves, found a lower state at 7 of their 183 stable charges (4%).", "lines": [{"line": "Li 1s", "atom": "Li1", "which": "the defect's own Li", "neighbours_in_r²SCAN": "3 O at 1.87 to 1.88 Å", "Bader_charge_in_r²SCAN_e": 0.85, "against": "the line of Li_Zn(-1) in the same crystal", "shift_eV": {"r²SCAN": 1.26, "HSE06": 1.32, "PBEsol": 1.23}, "agreement_between_methods": "The three methods agree on the sign. They span 0.09 eV, or 7% of their mean size.", "parts_in_r²SCAN_eV": {"initial_state": 1.25, "screening": 0.01}, "alignment_and_images_included_in_r²SCAN_eV": 0.68, "reference_sites_in_r²SCAN": [{"neighbours": "4 O at 1.97 to 1.98 Å", "Bader_charge_e": 0.86}]}, {"line": "O 1s", "atom": "O2", "which": "the O whose bonds the defect changes most, or one of several such, which is on or near a site of its own, 1.9 Å from the nearest part of the defect", "neighbours_in_r²SCAN": "1 Li at 1.87 Å and 3 Zn at 1.93 to 1.95 Å", "Bader_charge_in_r²SCAN_e": -1.31, "against": "the line of O in the perfect crystal", "shift_eV": {"r²SCAN": -0.17, "HSE06": -0.18, "PBEsol": -0.17}, "agreement_between_methods": "The three methods agree on the sign. They span 0.01 eV, or 6% of their mean size.", "parts_in_r²SCAN_eV": {"initial_state": -0.3, "screening": 0.13}, "alignment_and_images_included_in_r²SCAN_eV": 0.26, "reference_sites_in_r²SCAN": [{"neighbours": "4 Zn at 1.97 to 1.98 Å", "Bader_charge_e": -1.27}]}, {"line": "Zn 2p", "atom": "Zn5", "which": "the Zn whose bonds the defect changes most, or one of several such, which is on or near a site of its own, 2.4 Å from the nearest part of the defect", "neighbours_in_r²SCAN": "3 O at 1.89 to 1.90 Å", "Bader_charge_in_r²SCAN_e": 1.2, "against": "the line of Zn in the perfect crystal", "shift_eV": {"r²SCAN": 1.38, "HSE06": 1.48, "PBEsol": 1.28}, "agreement_between_methods": "The three methods agree on the sign. They span 0.20 eV, or 14% of their mean size.", "parts_in_r²SCAN_eV": {"initial_state": 1.6, "screening": -0.22}, "alignment_and_images_included_in_r²SCAN_eV": 0.25, "reference_sites_in_r²SCAN": [{"neighbours": "4 O at 1.97 to 1.98 Å", "Bader_charge_e": 1.27}]}], "structure_in_r²SCAN": {"shape": "One Li lies 0.39 Å from a 4-fold site of Zn, with 3 O at 1.87 to 1.88 Å. A 4-fold site of O is empty, 2.37 Å from the Li.", "largest_force_eV_per_Å": 0.03, "triplet_above_the_closed_shell_at_this_structure_and_k_point_eV": 1.98, "nearest_and_most_shifted_atoms": {"columns": "atom, x, y and z (Å from the defect's middle), Bader charge (e), and initial-state shift (eV; Li 1s, O 1s and Zn 2p) from its own site in the perfect crystal, or for one of the defect's own atoms from its reference", "rows": ["Li1 0.969 -0.563 0.377 +0.85 +1.25", "O2 2.267 0.553 -0.368 -1.31 -0.30", "O3 0.655 -2.246 -0.378 -1.31 -0.30", "O4 0.643 -0.375 2.215 -1.31 -0.25", "Zn5 -2.949 -0.593 0.387 +1.20 +1.60", "Zn6 -0.965 2.860 0.403 +1.20 +1.59", "Zn7 -0.958 0.555 -2.879 +1.22 +1.37", "Zn8 2.258 -3.168 0.242 +1.27 +0.14", "Zn9 3.877 -0.362 0.245 +1.27 +0.14", "Zn10 2.241 0.545 2.834 +1.27 +0.13", "Zn11 0.650 -2.217 2.838 +1.27 +0.13", "Zn12 2.274 0.551 -2.302 +1.28 +0.15", "Zn13 0.661 -2.245 -2.315 +1.28 +0.15", "Zn14 -0.929 0.538 2.836 +1.28 +0.30", "Zn15 -0.917 -3.164 0.263 +1.28 +0.18", "O16 -2.593 -0.368 2.238 -1.26 +0.67", "O17 -0.978 2.436 2.252 -1.26 +0.66", "O18 -4.214 0.577 -0.395 -1.26 +0.71", "O19 -2.608 3.368 -0.388 -1.26 +0.69", "O20 -2.580 -2.270 -0.393 -1.26 +0.65"]}, "references": {"Li_Zn(-1)": "One Li lies on a 4-fold site of Zn, with 4 O at 1.97 to 1.98 Å."}, "primitive_cell_Å": ["3.2354 0.0000 0.0000", "-1.6177 2.8020 0.0000", "0.0000 0.0000 5.2115"], "supercell_matrix": [[2, 4, -1], [1, -3, -1], [-4, -3, -1]], "nearest_image_Å": 12.4}, "run_times": ["r²SCAN relaxation in VASP, with core levels and a triplet's single point, 2 runs (139 to 140 atoms): 667 to 739 s each on 16 vCPUs (AMD EPYC, Intel Xeon).", "r²SCAN relaxation of the perfect cell in VASP, with core levels (140 atoms): 606 s on 16 vCPUs (AMD EPYC).", "r²SCAN single point in VASP, and its Bader charges in critic2, 3 runs (139 to 140 atoms): 512 to 576 s each on 16 vCPUs (AMD EPYC).", "r²SCAN single points without a core hole and with each, in VASP, from a semilocal warm-up, 4 runs (139 to 140 atoms): 457 to 1,325 s each on 16 vCPUs (AMD EPYC, Intel Xeon).", "HSE06 single point without a core hole, in VASP, from a semilocal warm-up, 3 runs (139 to 140 atoms): 999 to 1,458 s each on 16 vCPUs (AMD EPYC, Intel Xeon).", "HSE06 single point with a core hole, in VASP, from a semilocal warm-up, 6 runs (139 to 140 atoms): 1,057 to 1,996 s each on 16 vCPUs (AMD EPYC, Intel Xeon).", "PBEsol single points without a core hole and with each, in VASP, from a semilocal warm-up, 4 runs (139 to 140 atoms): 369 to 676 s each on 16 vCPUs (AMD EPYC).", "PBEsol single point without a core hole, in VASP, from a semilocal warm-up (140 atoms): 241 s on 16 vCPUs (AMD EPYC)."]}